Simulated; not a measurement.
{"series": "H₂O splitting across the bonds of amorphous Si₄O₅N₂", "what_changes": "the bond", "about": "These values are gathered from the members' own records, and the series may have further members that aren't given here. A pair of members is compared in the methods that have both. The methods disagree on it if two put it in opposite orders, each by more than any stated margin, and it's otherwise too close to tell if one is within that margin. Signs are counted likewise. A percentage is null where the mean size is within the margin. Agreement between methods doesn't show that they're right.", "quantities": [{"quantity": "the lowest top over the free gas, in eV", "methods_and_checks": ["Plane-wave PAW DFT in VASP 6.6.1, at Γ, in periodic amorphous cells with no surface, which a learned potential quenched or annealed and DFT relaxed. The learned potential PET-MAD searched the bonds, and r²SCAN+rVV10 repeated a few. The other methods are single points at its structures. A molecule H–Y splits across a bond M–X, to give M–Y and X–H. It reacts, with no second one to help it, and energies have no zero-point term. A top is a path's highest saddle, and its barrier counts from the lowest minimum found before it, inside the film. A lowest value is among the few bonds that DFT repeated, and a typical one is a mean over about three near the potential's median. Energies over the free gas include the strain of making room in a cell of fixed volume, which a surface would spare, and which can outweigh the bonds' own energies in a dense film or for a large molecule. At a metal, Y usually ends among several cations, of which M is only one and needn't be the nearest, so a film's different bonds can give much the same products. In a silicate X may have no second Si, so that the reaction there cuts no bridge between two Si. These reactions missed our thin check against measurements: the lowest energies of reaction were about 1.1 eV (530%) too low, the measured ones lay between our lowest and typical ones, and one of three orders was wrong. In small molecules all four functionals put such tops about 0.2 eV (15%) under CCSD(T)'s, so their agreement doesn't bound the error. A typical value is also unsure by about 0.2 eV (11 to 27%), from the choice of bonds. In films with a metal, a harder search moved values by up to 0.4 eV (about half their size), and a large molecule's typical ones by far more."], "members": [{"member": "Si–N", "note": "M and X stay bonded.", "r²SCAN+rVV10": -0.03, "r²SCAN": 0.17, "rev-vdW-DF2": 0.03, "PBE0-D3(BJ)": 0.04}, {"member": "Si–O", "r²SCAN+rVV10": -0.06, "r²SCAN": 0.17, "rev-vdW-DF2": 0.17, "PBE0-D3(BJ)": -0.01}], "agreement": {"margin": 0.1, "all methods": {"on_each_member's_sign": {"agree": 0, "disagree": 0, "too_close_to_tell": 2}, "on_each_pair's_order": {"agree": 0, "disagree": 0, "too_close_to_tell": 1}}, "r²SCAN against r²SCAN+rVV10": {"on_each_member's_sign": {"agree": 0, "disagree": 0, "too_close_to_tell": 2}, "on_each_pair's_order": {"agree": 0, "disagree": 0, "too_close_to_tell": 1}, "mean_difference": 0.215, "mean_absolute_difference_as_percent_of_the_mean_size": null, "mean_absolute_difference_in_changes_between_members_as_percent_of_their_mean_size": null}, "rev-vdW-DF2 against r²SCAN+rVV10": {"on_each_member's_sign": {"agree": 0, "disagree": 0, "too_close_to_tell": 2}, "on_each_pair's_order": {"agree": 0, "disagree": 0, "too_close_to_tell": 1}, "mean_difference": 0.145, "mean_absolute_difference_as_percent_of_the_mean_size": null, "mean_absolute_difference_in_changes_between_members_as_percent_of_their_mean_size": null}, "PBE0-D3(BJ) against r²SCAN+rVV10": {"on_each_member's_sign": {"agree": 0, "disagree": 0, "too_close_to_tell": 2}, "on_each_pair's_order": {"agree": 0, "disagree": 0, "too_close_to_tell": 1}, "mean_difference": 0.06, "mean_absolute_difference_as_percent_of_the_mean_size": null, "mean_absolute_difference_in_changes_between_members_as_percent_of_their_mean_size": null}}}, {"quantity": "the barrier at the bond with the lowest top, in eV", "methods_and_checks": ["Plane-wave PAW DFT in VASP 6.6.1, at Γ, in periodic amorphous cells with no surface, which a learned potential quenched or annealed and DFT relaxed. The learned potential PET-MAD searched the bonds, and r²SCAN+rVV10 repeated a few. The other methods are single points at its structures. A molecule H–Y splits across a bond M–X, to give M–Y and X–H. It reacts, with no second one to help it, and energies have no zero-point term. A top is a path's highest saddle, and its barrier counts from the lowest minimum found before it, inside the film. A lowest value is among the few bonds that DFT repeated, and a typical one is a mean over about three near the potential's median. Energies over the free gas include the strain of making room in a cell of fixed volume, which a surface would spare, and which can outweigh the bonds' own energies in a dense film or for a large molecule. At a metal, Y usually ends among several cations, of which M is only one and needn't be the nearest, so a film's different bonds can give much the same products. In a silicate X may have no second Si, so that the reaction there cuts no bridge between two Si. These reactions missed our thin check against measurements: the lowest energies of reaction were about 1.1 eV (530%) too low, the measured ones lay between our lowest and typical ones, and one of three orders was wrong. In small molecules all four functionals put such tops about 0.2 eV (15%) under CCSD(T)'s, so their agreement doesn't bound the error. A typical value is also unsure by about 0.2 eV (11 to 27%), from the choice of bonds. In films with a metal, a harder search moved values by up to 0.4 eV (about half their size), and a large molecule's typical ones by far more."], "members": [{"member": "Si–N", "note": "M and X stay bonded.", "r²SCAN+rVV10": 0.6, "r²SCAN": 0.6, "rev-vdW-DF2": 0.62, "PBE0-D3(BJ)": 0.61}, {"member": "Si–O", "r²SCAN+rVV10": 0.26, "r²SCAN": 0.25, "rev-vdW-DF2": 0.22, "PBE0-D3(BJ)": 0.27}], "agreement": {"margin": 0.1, "all methods": {"on_each_member's_sign": {"agree": 2, "disagree": 0}, "on_each_pair's_order": {"agree": 1, "disagree": 0}}, "r²SCAN against r²SCAN+rVV10": {"on_each_member's_sign": {"agree": 2, "disagree": 0}, "on_each_pair's_order": {"agree": 1, "disagree": 0}, "mean_difference": -0.005, "mean_absolute_difference_as_percent_of_the_mean_size": 1.2, "mean_absolute_difference_in_changes_between_members_as_percent_of_their_mean_size": 2.9}, "rev-vdW-DF2 against r²SCAN+rVV10": {"on_each_member's_sign": {"agree": 2, "disagree": 0}, "on_each_pair's_order": {"agree": 1, "disagree": 0}, "mean_difference": -0.01, "mean_absolute_difference_as_percent_of_the_mean_size": 7.0, "mean_absolute_difference_in_changes_between_members_as_percent_of_their_mean_size": 17.6}, "PBE0-D3(BJ) against r²SCAN+rVV10": {"on_each_member's_sign": {"agree": 2, "disagree": 0}, "on_each_pair's_order": {"agree": 1, "disagree": 0}, "mean_difference": 0.01, "mean_absolute_difference_as_percent_of_the_mean_size": 2.3, "mean_absolute_difference_in_changes_between_members_as_percent_of_their_mean_size": 0.0}}}, {"quantity": "the lowest energy of reaction, in eV", "methods_and_checks": ["Plane-wave PAW DFT in VASP 6.6.1, at Γ, in periodic amorphous cells with no surface, which a learned potential quenched or annealed and DFT relaxed. The learned potential PET-MAD searched the bonds, and r²SCAN+rVV10 repeated a few. The other methods are single points at its structures. A molecule H–Y splits across a bond M–X, to give M–Y and X–H. It reacts, with no second one to help it, and energies have no zero-point term. A top is a path's highest saddle, and its barrier counts from the lowest minimum found before it, inside the film. A lowest value is among the few bonds that DFT repeated, and a typical one is a mean over about three near the potential's median. Energies over the free gas include the strain of making room in a cell of fixed volume, which a surface would spare, and which can outweigh the bonds' own energies in a dense film or for a large molecule. At a metal, Y usually ends among several cations, of which M is only one and needn't be the nearest, so a film's different bonds can give much the same products. In a silicate X may have no second Si, so that the reaction there cuts no bridge between two Si. These reactions missed our thin check against measurements: the lowest energies of reaction were about 1.1 eV (530%) too low, the measured ones lay between our lowest and typical ones, and one of three orders was wrong. In small molecules all four functionals put such tops about 0.2 eV (15%) under CCSD(T)'s, so their agreement doesn't bound the error. A typical value is also unsure by about 0.2 eV (11 to 27%), from the choice of bonds. In films with a metal, a harder search moved values by up to 0.4 eV (about half their size), and a large molecule's typical ones by far more."], "members": [{"member": "Si–N", "r²SCAN+rVV10": -2.56, "r²SCAN": -2.39, "rev-vdW-DF2": -2.07, "PBE0-D3(BJ)": -2.58}, {"member": "Si–O", "r²SCAN+rVV10": -1.21, "r²SCAN": -0.97, "rev-vdW-DF2": -0.96, "PBE0-D3(BJ)": -1.16}], "agreement": {"margin": 0.1, "all methods": {"on_each_member's_sign": {"agree": 2, "disagree": 0}, "on_each_pair's_order": {"agree": 1, "disagree": 0}}, "r²SCAN against r²SCAN+rVV10": {"on_each_member's_sign": {"agree": 2, "disagree": 0}, "on_each_pair's_order": {"agree": 1, "disagree": 0}, "mean_difference": 0.205, "mean_absolute_difference_as_percent_of_the_mean_size": 10.9, "mean_absolute_difference_in_changes_between_members_as_percent_of_their_mean_size": 5.2}, "rev-vdW-DF2 against r²SCAN+rVV10": {"on_each_member's_sign": {"agree": 2, "disagree": 0}, "on_each_pair's_order": {"agree": 1, "disagree": 0}, "mean_difference": 0.37, "mean_absolute_difference_as_percent_of_the_mean_size": 19.6, "mean_absolute_difference_in_changes_between_members_as_percent_of_their_mean_size": 17.8}, "PBE0-D3(BJ) against r²SCAN+rVV10": {"on_each_member's_sign": {"agree": 2, "disagree": 0}, "on_each_pair's_order": {"agree": 1, "disagree": 0}, "mean_difference": 0.015, "mean_absolute_difference_as_percent_of_the_mean_size": 1.9, "mean_absolute_difference_in_changes_between_members_as_percent_of_their_mean_size": 5.2}}}, {"quantity": "a typical top over the free gas, in eV", "methods_and_checks": ["Plane-wave PAW DFT in VASP 6.6.1, at Γ, in periodic amorphous cells with no surface, which a learned potential quenched or annealed and DFT relaxed. The learned potential PET-MAD searched the bonds, and r²SCAN+rVV10 repeated a few. The other methods are single points at its structures. A molecule H–Y splits across a bond M–X, to give M–Y and X–H. It reacts, with no second one to help it, and energies have no zero-point term. A top is a path's highest saddle, and its barrier counts from the lowest minimum found before it, inside the film. A lowest value is among the few bonds that DFT repeated, and a typical one is a mean over about three near the potential's median. Energies over the free gas include the strain of making room in a cell of fixed volume, which a surface would spare, and which can outweigh the bonds' own energies in a dense film or for a large molecule. At a metal, Y usually ends among several cations, of which M is only one and needn't be the nearest, so a film's different bonds can give much the same products. In a silicate X may have no second Si, so that the reaction there cuts no bridge between two Si. These reactions missed our thin check against measurements: the lowest energies of reaction were about 1.1 eV (530%) too low, the measured ones lay between our lowest and typical ones, and one of three orders was wrong. In small molecules all four functionals put such tops about 0.2 eV (15%) under CCSD(T)'s, so their agreement doesn't bound the error. A typical value is also unsure by about 0.2 eV (11 to 27%), from the choice of bonds. In films with a metal, a harder search moved values by up to 0.4 eV (about half their size), and a large molecule's typical ones by far more."], "members": [{"member": "Si–N", "note": "It's over 3 bonds. M and X stay bonded at 2 of them. A doubt at one of them: The path's own end is only 0.00 eV under its top, so the way on to the products' lowest form may pass higher.", "r²SCAN+rVV10": 1.34, "r²SCAN": 1.57, "rev-vdW-DF2": 1.41, "PBE0-D3(BJ)": 1.43}, {"member": "Si–O", "note": "It's over 3 bonds. M and X stay bonded at 1 of them. A doubt at one of them: The path's own end is only 0.05 eV under its top, so the way on to the products' lowest form may pass higher.", "r²SCAN+rVV10": 1.58, "r²SCAN": 1.81, "rev-vdW-DF2": 1.61, "PBE0-D3(BJ)": 1.67}], "agreement": {"margin": 0.1, "all methods": {"on_each_member's_sign": {"agree": 2, "disagree": 0}, "on_each_pair's_order": {"agree": 1, "disagree": 0}}, "r²SCAN against r²SCAN+rVV10": {"on_each_member's_sign": {"agree": 2, "disagree": 0}, "on_each_pair's_order": {"agree": 1, "disagree": 0}, "mean_difference": 0.23, "mean_absolute_difference_as_percent_of_the_mean_size": 15.8, "mean_absolute_difference_in_changes_between_members_as_percent_of_their_mean_size": 0.0}, "rev-vdW-DF2 against r²SCAN+rVV10": {"on_each_member's_sign": {"agree": 2, "disagree": 0}, "on_each_pair's_order": {"agree": 1, "disagree": 0}, "mean_difference": 0.05, "mean_absolute_difference_as_percent_of_the_mean_size": 3.4, "mean_absolute_difference_in_changes_between_members_as_percent_of_their_mean_size": 16.7}, "PBE0-D3(BJ) against r²SCAN+rVV10": {"on_each_member's_sign": {"agree": 2, "disagree": 0}, "on_each_pair's_order": {"agree": 1, "disagree": 0}, "mean_difference": 0.09, "mean_absolute_difference_as_percent_of_the_mean_size": 6.2, "mean_absolute_difference_in_changes_between_members_as_percent_of_their_mean_size": 0.0}}}, {"quantity": "a typical barrier, in eV", "methods_and_checks": ["Plane-wave PAW DFT in VASP 6.6.1, at Γ, in periodic amorphous cells with no surface, which a learned potential quenched or annealed and DFT relaxed. The learned potential PET-MAD searched the bonds, and r²SCAN+rVV10 repeated a few. The other methods are single points at its structures. A molecule H–Y splits across a bond M–X, to give M–Y and X–H. It reacts, with no second one to help it, and energies have no zero-point term. A top is a path's highest saddle, and its barrier counts from the lowest minimum found before it, inside the film. A lowest value is among the few bonds that DFT repeated, and a typical one is a mean over about three near the potential's median. Energies over the free gas include the strain of making room in a cell of fixed volume, which a surface would spare, and which can outweigh the bonds' own energies in a dense film or for a large molecule. At a metal, Y usually ends among several cations, of which M is only one and needn't be the nearest, so a film's different bonds can give much the same products. In a silicate X may have no second Si, so that the reaction there cuts no bridge between two Si. These reactions missed our thin check against measurements: the lowest energies of reaction were about 1.1 eV (530%) too low, the measured ones lay between our lowest and typical ones, and one of three orders was wrong. In small molecules all four functionals put such tops about 0.2 eV (15%) under CCSD(T)'s, so their agreement doesn't bound the error. A typical value is also unsure by about 0.2 eV (11 to 27%), from the choice of bonds. In films with a metal, a harder search moved values by up to 0.4 eV (about half their size), and a large molecule's typical ones by far more."], "members": [{"member": "Si–N", "note": "It's over 3 bonds. M and X stay bonded at 2 of them. A doubt at one of them: The path's own end is only 0.00 eV under its top, so the way on to the products' lowest form may pass higher.", "r²SCAN+rVV10": 1.92, "r²SCAN": 1.92, "rev-vdW-DF2": 1.87, "PBE0-D3(BJ)": 1.91}, {"member": "Si–O", "note": "It's over 3 bonds. M and X stay bonded at 1 of them. A doubt at one of them: The path's own end is only 0.05 eV under its top, so the way on to the products' lowest form may pass higher.", "r²SCAN+rVV10": 2.0, "r²SCAN": 1.99, "rev-vdW-DF2": 1.9, "PBE0-D3(BJ)": 1.99}], "agreement": {"margin": 0.1, "all methods": {"on_each_member's_sign": {"agree": 2, "disagree": 0}, "on_each_pair's_order": {"agree": 0, "disagree": 0, "too_close_to_tell": 1}}, "r²SCAN against r²SCAN+rVV10": {"on_each_member's_sign": {"agree": 2, "disagree": 0}, "on_each_pair's_order": {"agree": 0, "disagree": 0, "too_close_to_tell": 1}, "mean_difference": -0.005, "mean_absolute_difference_as_percent_of_the_mean_size": 0.3, "mean_absolute_difference_in_changes_between_members_as_percent_of_their_mean_size": null}, "rev-vdW-DF2 against r²SCAN+rVV10": {"on_each_member's_sign": {"agree": 2, "disagree": 0}, "on_each_pair's_order": {"agree": 0, "disagree": 0, "too_close_to_tell": 1}, "mean_difference": -0.075, "mean_absolute_difference_as_percent_of_the_mean_size": 3.8, "mean_absolute_difference_in_changes_between_members_as_percent_of_their_mean_size": null}, "PBE0-D3(BJ) against r²SCAN+rVV10": {"on_each_member's_sign": {"agree": 2, "disagree": 0}, "on_each_pair's_order": {"agree": 0, "disagree": 0, "too_close_to_tell": 1}, "mean_difference": -0.01, "mean_absolute_difference_as_percent_of_the_mean_size": 0.5, "mean_absolute_difference_in_changes_between_members_as_percent_of_their_mean_size": null}}}, {"quantity": "a typical energy of reaction, in eV", "methods_and_checks": ["Plane-wave PAW DFT in VASP 6.6.1, at Γ, in periodic amorphous cells with no surface, which a learned potential quenched or annealed and DFT relaxed. The learned potential PET-MAD searched the bonds, and r²SCAN+rVV10 repeated a few. The other methods are single points at its structures. A molecule H–Y splits across a bond M–X, to give M–Y and X–H. It reacts, with no second one to help it, and energies have no zero-point term. A top is a path's highest saddle, and its barrier counts from the lowest minimum found before it, inside the film. A lowest value is among the few bonds that DFT repeated, and a typical one is a mean over about three near the potential's median. Energies over the free gas include the strain of making room in a cell of fixed volume, which a surface would spare, and which can outweigh the bonds' own energies in a dense film or for a large molecule. At a metal, Y usually ends among several cations, of which M is only one and needn't be the nearest, so a film's different bonds can give much the same products. In a silicate X may have no second Si, so that the reaction there cuts no bridge between two Si. These reactions missed our thin check against measurements: the lowest energies of reaction were about 1.1 eV (530%) too low, the measured ones lay between our lowest and typical ones, and one of three orders was wrong. In small molecules all four functionals put such tops about 0.2 eV (15%) under CCSD(T)'s, so their agreement doesn't bound the error. A typical value is also unsure by about 0.2 eV (11 to 27%), from the choice of bonds. In films with a metal, a harder search moved values by up to 0.4 eV (about half their size), and a large molecule's typical ones by far more."], "members": [{"member": "Si–N", "note": "It's over 3 bonds. M and X stay bonded at 2 of them.", "r²SCAN+rVV10": 0.45, "r²SCAN": 0.67, "rev-vdW-DF2": 0.57, "PBE0-D3(BJ)": 0.52}, {"member": "Si–O", "note": "It's over 3 bonds. M and X stay bonded at 1 of them.", "r²SCAN+rVV10": 0.91, "r²SCAN": 1.13, "rev-vdW-DF2": 0.95, "PBE0-D3(BJ)": 0.99}], "agreement": {"margin": 0.1, "all methods": {"on_each_member's_sign": {"agree": 2, "disagree": 0}, "on_each_pair's_order": {"agree": 1, "disagree": 0}}, "r²SCAN against r²SCAN+rVV10": {"on_each_member's_sign": {"agree": 2, "disagree": 0}, "on_each_pair's_order": {"agree": 1, "disagree": 0}, "mean_difference": 0.22, "mean_absolute_difference_as_percent_of_the_mean_size": 32.4, "mean_absolute_difference_in_changes_between_members_as_percent_of_their_mean_size": 0.0}, "rev-vdW-DF2 against r²SCAN+rVV10": {"on_each_member's_sign": {"agree": 2, "disagree": 0}, "on_each_pair's_order": {"agree": 1, "disagree": 0}, "mean_difference": 0.08, "mean_absolute_difference_as_percent_of_the_mean_size": 11.8, "mean_absolute_difference_in_changes_between_members_as_percent_of_their_mean_size": 17.4}, "PBE0-D3(BJ) against r²SCAN+rVV10": {"on_each_member's_sign": {"agree": 2, "disagree": 0}, "on_each_pair's_order": {"agree": 1, "disagree": 0}, "mean_difference": 0.075, "mean_absolute_difference_as_percent_of_the_mean_size": 11.0, "mean_absolute_difference_in_changes_between_members_as_percent_of_their_mean_size": 2.2}}}]}